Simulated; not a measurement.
{"formula": "Zn2SeS", "space_group": "P-4m2", "property": "point defect", "of": {"defect": "S on Zn's site"}, "method": {"name": "HSE06 supercell at one k-point, with the atoms held where r²SCAN left them after a search in PBEsol, and corrected for its size", "program": "VASP 6.6.1, with our DFT code for the band gap and the permittivities, and pydefect 0.10.1 for the correction", "known_error": "This sort of defect wasn't checked systematically, but donors' levels deeper than 0.1 eV were 0.3 eV from measured ones on average, and anion vacancies' 0.5 eV."}, "notes": ["Only the nearest neighbours are listed, so longer bonds may be left out.", "The remaining notes are on the crystal's structure and ground state.", "The gap in r²SCAN is typically 20 to 30% too narrow, by our tests."], "caution": "Some of these results are doubtful; see the notes after them.", "structure": {"cell": {"a": 3.909, "c": 5.527}, "sites": [["Zn", "2g", 0, 0.5, 0.2629], ["Se", "1a", 0, 0, 0], ["S", "1c", 0.5, 0.5, 0.5]], "relaxed_in": "r²SCAN", "starting_structure": "a calculated one from the Materials Project"}, "values": {"host_band_gap_eV": 2.76, "stable_charges": [1, 0, -1, -2], "transition_levels": [{"charges": "+1/0", "above_valence_band_eV": 0.41, "below_conduction_band_eV": 2.35}, {"charges": "0/-1", "above_valence_band_eV": 1.79, "below_conduction_band_eV": 0.97}, {"charges": "-1/-2", "above_valence_band_eV": 1.79, "below_conduction_band_eV": 0.96}]}, "ground_state": {"method": "r²SCAN", "program": "our DFT code", "energy_above_hull_meV_per_atom": 10, "magnetic_order": "none"}, "notes_on_the_results": {"notes": ["Charges from +4 to −2 were calculated, in a supercell of 48 atoms whose images lie 10.3 Å apart. There, at one mean-value k-point, away from Γ, VASP relaxed 27 defect structures with PBEsol, and then, with r²SCAN, the best at each charge that the defect held. A relaxation stops, often at its first step in the second functional, once it is predicted to gain under 4 meV more in the first or 8 meV in the second, and that gain is counted. One that runs out of steps may have up to 50 meV left. The size correction (after Kumagai and Oba) uses a static permittivity of 9.0.", "VASP then ran HSE06 on five of the defect's structures and on the perfect cell, with the atoms held. Those are the states that were stable in r²SCAN or might become so, and the hybrid hasn't tested any other charge. The valence-band top is the perfect cell's highest level, moved by r²SCAN's step from its k-point to the true top, and the gap of 2.8 eV is HSE06's by our DFT code.", "As the Fermi level rises through the gap, the defect's charge goes from +1 to 0, then −1, then −2. (+1/0) lies 0.41 eV above the valence-band top and 2.35 eV below the conduction-band bottom. (0/−1) lies 1.79 eV above the valence-band top and 0.97 eV below the conduction-band bottom. (−1/−2) lies 1.79 eV above the valence-band top and 0.96 eV below the conduction-band bottom.", "Counting from the valence-band top, the study from r²SCAN's energies, in the same gap, has (+2/+1) at 0.00 eV; (+1/0) at 0.47 eV; (0/−1) at 1.69 eV; (−1/−2) at 1.81 eV.", "At a charge of +1, with one unpaired electron and 77% of the atoms' spin on three S, it has 2 Se at 2.34 Å and 1 S at 2.55 Å, where Zn had 2 S at 2.35 Å and 2 Se at 2.44 Å (of which 1 S is now 3.00 Å away), and lies 0.5 Å off the site. At a charge of 0, it has 2 Se at 2.40 Å and 1 S at 2.44 Å, where Zn had 2 S at 2.35 Å and 2 Se at 2.44 Å (of which 1 S is now 3.31 Å away), and lies 0.8 Å off the site. At a charge of −1, with one unpaired electron and 67% of the atoms' spin on one S and one Se, it has 1 S at 2.03 Å and 1 Zn at 2.39 Å, where Zn had 2 S at 2.35 Å and 2 Se at 2.44 Å (of which 2 Se are now 2.90 to 3.52 Å away and 1 S is now 3.16 Å away), and lies 1.5 Å off the site, and one S atom has moved 0.8 Å away from the defect's site. At a charge of −2, it has 1 S at 2.07 Å and 1 Zn at 2.27 Å, where Zn had 2 S at 2.35 Å and 2 Se at 2.44 Å (of which 2 Se are now 3.01 to 3.53 Å away and 1 S is now 3.41 Å away), and lies 1.7 Å off the site, and one S atom has moved 1.0 Å away from the defect's site.", "The charge −1 is stable by only 0.01 eV, which is within this method's error, so it may not be stable at all. HSE06 often makes so wide a gap too narrow, by a few tenths of an eV or, in the widest, by over 2 eV, so levels may lie further from one edge or both than is given, and one just inside the true gap may be missed."]}, "run_times": {"this_property": ["Our DFT code, r²SCAN single point (4 atoms, 96 k-points): 10 s on 4 vCPUs (AMD EPYC 7R43).", "Our DFT code, HSE06 single point (4 atoms, 108 k-points): 9 s on 16 vCPUs (Intel Xeon).", "Our DFT code, r²SCAN single point with band energies (4 atoms, 216 k-points, bands at 4 k-points): 4 s on 4 vCPUs (AMD EPYC 9R45).", "Our DFT code, r²SCAN DFPT Γ-point phonons, permittivity and Born charges with their ground state (4 atoms, 245 k-points, further k-points of its own for the field's response): 20 s on 4 vCPUs (AMD EPYC 9R45).", "pydefect, finite-size charge corrections, 29 runs: 2 to 4 s each on 4 vCPUs, summing to 71 s.", "Its runs, timed or not, include those on the perfect crystal, and the semilocal search for the defect's structures."]}}